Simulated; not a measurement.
{"what": "Modifying a surface, as before an etch: H replaced by F, on Si(111), with one H on each top Si atom", "coverage": "9 exchanges in the cell, which is 7.8 per nm², or 1 for each (1×1) cell of the unreconstructed face", "series": "The coverage changes, through 1, 3, 6 and 9 in the cell.", "method": "Plane-wave PAW DFT in our DFT code, with a smooth cutoff centred on 570 eV, a Γ-centred 3×3 mesh, a dipole correction, and Gaussian smearing of 0.02 eV, extrapolated to zero. Slabs and gases were relaxed in r²SCAN+rVV10. RPBE, rev-vdW-DF2 and HSE06 are single points on the r²SCAN+rVV10 structures and lattice, and of those only rev-vdW-DF2 has dispersion. The cell keeps the untreated lattice, so a modified layer can be strained. Energies have no zero-point, thermal or spin–orbit terms, and none is a barrier. Each slab's energy had a search for lower electronic states, spin-polarised ones included (a lighter one in HSE06). Each gas is the lowest of a few shapes, in each functional's own lowest spin, which needn't be the measured ground state.", "starting_surface": "H₁₈Si₅₄, over 115.2 Å². The slab was cut from the bulk crystal, with 3 bilayers and an H-capped back. The lowest bilayer and its H are held.", "search": "Basin hopping with short anneals, on the learned potentials PET-MAD-XS and PET-MAD-S (1.6), which have no spin, tried 17,082 structures, with the added atoms on the surface, in its bonds and beneath it. The lowest structures on like materials, from other starting surfaces, at a lower coverage (repeated at other sites) and with other added elements were also tried here, first on a learned potential. The surface's own atoms could move, but none was added or lost beyond the exchange, which fixes only the net composition. A structure didn't count if a molecule had come off (but for a hydride that hydrogen bonds hold), if two like added atoms had bonded, if one lay among the held atoms, or if it stood over 6 Å above the starting top. DFT calculated 10 of them and relaxed 2, with PET-MAD-S choosing the optimiser's steps. The lowest in this cell needn't be the real surface's form, nor one that it can reach.", "known_errors": "This kind's check against measurements passed for structures, and missed for energies and levels. In r²SCAN+rVV10, 25 bond lengths of adatoms on metals, Si and Ge were off by a mean 1.3% (0.03 Å), and the commonest site was right in all 30 layers, though for I on Ni(100) the lowest structure was a rebuilt one, and not the measured overlayer. It overbound H, O, Cl and I on metals by a mean 12% of the bond to the free atom (0.41 eV in 14 cases, against a mark of 8%), and by 28% in the four with a halogen. On those 14, rev-vdW-DF2 erred by 12% and RPBE by 5%. They take the lowest calculated coverage, which can be below the measured one. In r²SCAN+rVV10, eight changes of a work function, ionisation energy or electron affinity were off by a mean 38% (0.51 eV, against a mark of 25%), and 11 of 12 measured signs were right. The largest error was 87% (2.6 eV), for O on diamond, where the search found a rebuilt layer that the real surface needn't have. No binding energy was checked on a semiconductor. Against nine measured enthalpies of reactions among main-group gases, the bare electronic energies were off by a mean 2% (0.16 eV) in r²SCAN+rVV10, 8% in RPBE, 5% in rev-vdW-DF2 and 2% in HSE06. Against four of tungsten's fluorides, which also lack spin–orbit coupling, r²SCAN+rVV10 overbound by a mean 7% (0.9 eV). Removal energies haven't been checked against measurements, and aren't etch rates. They can jump by several eV between coverages, with how well the hole heals. Of about 1,600 whose remaining atoms another calculation also reached, a fifth were over 10% lower with the rest in its lowest known form. RPBE's removal energies can be far below the others'. In one test each on Si, TiN and HfO₂, relaxing the slabs in RPBE at its own volume raised them by 1, 5 and 19% (up to 0.65 eV), which closed under a fifth of that difference. A second search, twice as hard and from another seed, ended over 0.05 eV a cell above or below the first in 3 of 78 plain overlayers, and in 33 of 76 rebuilt layers. Those 33 differed by a median 3% of the mean reaction energy (0.04 eV), and four by over 10%. On the same structures and one k-point, VASP differed from our DFT code by a mean 0.7% in both 173 reaction energies (0.01 eV) and 100 removal energies (0.03 eV).", "lowest_structure_in_r²SCAN+rVV10": "The added atoms lie on the surface, and break none of its back bonds.", "reaction_energies_eV (negative is downhill)": [{"reaction": "H(surface) + HF(g) → F(surface) + H₂(g)", "mean_from_the_starting_surface": {"r²SCAN+rVV10": -0.98, "RPBE": -0.79, "rev-vdW-DF2": -0.93, "HSE06": -0.77}, "methods_on_its_sign": "they agree", "mean_from_6_to_9_in_the_cell": {"r²SCAN+rVV10": -0.93, "RPBE": -0.74, "rev-vdW-DF2": -0.88, "HSE06": -0.72}}, {"reaction": "H(surface) + 1/2 F₂(g) → F(surface) + 1/2 H₂(g)", "mean_from_the_starting_surface": {"r²SCAN+rVV10": -3.79, "RPBE": -3.49, "rev-vdW-DF2": -3.64, "HSE06": -3.68}, "methods_on_its_sign": "they agree"}], "taking_off_an_atom": {"about": "The energy to take one atom of the surface into the gas, alone or with ligands from within 5 Å. PET-MAD-S ranked up to 12 unlike atoms that have enough within that reach, mostly with only their own and the nearest others, and DFT relaxed what the easiest of those left behind. That had no further search, so each value is an upper bound on its reaction's energy in this cell. A lone atom was taken from a modified site. Bonds and moves are net changes, since a like atom can drop into the hole. Only these products were tried.", "from_this_surface": [{"leaves_as": "SiF(g)", "its_unpaired_electrons_in_r²SCAN+rVV10": 1, "energy_eV": {"r²SCAN+rVV10": 6.09, "RPBE": 4.97, "rev-vdW-DF2": 5.43, "HSE06": 6.03}, "methods_on_the_sign": "they agree", "bonds_cut": {"Si–Si": 3}, "its_ligands": "It had 1 of its 1 ligand already.", "atoms_tried": 2, "largest_move_of_the_rest_Å": 0.16, "doubts": ["Some of these results are doubtful; see the notes after them."], "notes_on_the_results": {"doubts": ["It has little or no gap in r²SCAN+rVV10, and the mesh was chosen for a slab with one."]}}, {"leaves_as": "SiF₂(g)", "its_unpaired_electrons_in_r²SCAN+rVV10": 0, "energy_eV": {"r²SCAN+rVV10": 5.18, "RPBE": 3.92, "rev-vdW-DF2": 4.36, "HSE06": 5.09}, "methods_on_the_sign": "they agree", "bonds_cut": {"Si–Si": 3, "Si–F": 1}, "its_ligands": "It had 1 of its 2 ligands, and took 1 from other atoms.", "atoms_tried": 2, "largest_move_of_the_rest_Å": 0.56, "doubts": ["Some of these results are doubtful; see the notes after them."], "notes_on_the_results": {"doubts": ["It has little or no gap in r²SCAN+rVV10, and the mesh was chosen for a slab with one."]}}, {"leaves_as": "SiF₄(g)", "its_unpaired_electrons_in_r²SCAN+rVV10": 0, "energy_eV": {"r²SCAN+rVV10": 4.76, "RPBE": 3.88, "rev-vdW-DF2": 4.44, "HSE06": 4.84}, "methods_on_the_sign": "they agree", "bonds_cut": {"Si–F": 3, "Si–Si": 3}, "its_ligands": "It had 1 of its 4 ligands, and took 3 from other atoms.", "atoms_tried": 1, "largest_move_of_the_rest_Å": 0.55, "doubts": ["Some of these results are doubtful; see the notes after them."], "notes_on_the_results": {"doubts": ["It has little or no gap in r²SCAN+rVV10, and the mesh was chosen for a slab with one."]}}], "from_the_starting_surface": [{"leaves_as": "SiH(g)", "its_unpaired_electrons_in_r²SCAN+rVV10": 1, "energy_eV": {"r²SCAN+rVV10": 6.97, "RPBE": 5.94, "rev-vdW-DF2": 6.39, "HSE06": 6.96}, "methods_on_the_sign": "they agree", "bonds_cut": {"Si–Si": 3}, "its_ligands": "It had 1 of its 1 ligand already.", "atoms_tried": 2, "largest_move_of_the_rest_Å": 0.11, "doubts": ["Some of these results are doubtful; see the notes after them."], "notes_on_the_results": {"doubts": ["It has little or no gap in r²SCAN+rVV10, and the mesh was chosen for a slab with one."]}}]}, "the_modified_layer": {"about": "All in r²SCAN+rVV10, as means over each group. For the surface's own atoms, two numbers are the values before and after the modification. Bonds are judged by distance. A back bond joins two of the starting surface's atoms, other than H and terminal groups, and counts as broken once it's 25% longer or another atom has gone into it. ICOHP (more negative for a stronger covalent bond, and not a bond energy) and the bond order ICOBI come from our DFT code's own, still provisional projection, and compare only between bonds of the same elements. Bader's charges are left out where their basins are in doubt. Löwdin's depend on the projection, and show only trends.", "added_atoms": [{"atoms": "9 F, bonded to 1 Si", "height_over_those_Å": 1.6, "Bader_charge_e": -0.86, "Löwdin_charge_e": -0.46, "F–Si": {"length_Å": 1.602, "ICOHP_eV": -8.14, "ICOBI": 0.67}}], "lowest_and_highest_added_atom_over_the_starting_top_Å": [0.1, 0.1], "mean_distance_to_the_nearest_like_added_atom_Å": {"F": 3.84}, "the_surface's_atoms": [{"atoms": "9 Si, bonded to 1 F of the added atoms", "rise_Å": 0.0, "Bader_charge_e": [0.67, 0.88], "change_of_Löwdin_charge_e": 0.59, "back_bonds_an_atom": {"before": 3.0, "kept": 3.0}, "kept_back_bonds": {"to": "Si", "length_Å": [2.346, 2.344], "ICOHP_eV": [-5.55, -5.7], "ICOBI": [0.938, 0.895]}}], "broken_back_bonds_in_the_cell": 0}, "levels_eV": {"about": "The edges are the highest filled and lowest empty levels on the mesh, from the vacuum over the top face. The whole slab's are often states of its untreated back, so the upper half's take only levels with a third or more of their weight above about the starting slab's middle, and can jump by 1 eV or more as a level crosses that share. They are a thin slab's, which may be surface states, and aren't the bulk's ionisation energy or electron affinity.", "edges": {"r²SCAN+rVV10": {"before": {"whole_slab": [-4.92, -3.63], "upper_half": [-4.92, -3.63]}, "after": {"whole_slab": [-6.68, -5.52], "upper_half": [-6.68, -5.52]}}, "HSE06": {"before": {"whole_slab": [-5.15, -3.44], "upper_half": [-5.15, -3.44]}, "after": {"whole_slab": [-7.07, -5.47], "upper_half": [-7.07, -5.47]}}}, "rise_of_the_vacuum_level_over_the_held_atoms'_potential": {"r²SCAN+rVV10": 1.9, "RPBE": 1.79, "rev-vdW-DF2": 1.85, "HSE06": 2.04}}, "other_structures": {"others_that_r²SCAN+rVV10_relaxed_to_within_0.01_to_0.2_eV_a_cell": 0, "some_with_other_sites_or_bonds (which needn't be the next lowest)": [{"r²SCAN+rVV10_energy_above_this_one_eV_a_cell": 0.46, "added_atoms": "9 F bonded to 1 Si. Broken bonds of the surface's own: 9. New ones: 9."}]}, "structure": {"about": "Relaxed in r²SCAN+rVV10, in Cartesian Å, and without its 45 deepest atoms.", "cell": [[11.531, 0.0, 0.0], [-5.766, 9.986, 0.0], [0.0, 0.0, 30.0]], "added": ["F 1.92 7.77 12.13", "F 5.76 1.11 12.13", "F 3.84 4.44 12.13", "F 5.77 7.77 12.13", "F -1.92 7.77 12.13", "F 1.92 1.11 12.13", "F 9.61 1.11 12.13", "F 7.69 4.44 12.13", "F 0.00 4.44 12.13"], "others": ["Si 3.84 4.44 10.52", "Si 1.92 7.77 10.52", "Si 5.77 1.11 10.52", "Si 5.77 7.77 10.52", "Si 9.61 1.11 10.52", "Si 7.69 4.44 10.52", "Si 1.92 1.11 10.52", "Si 0.00 4.44 10.52", "Si -1.92 7.77 10.52", "Si 5.77 5.55 9.77", "Si 7.69 2.22 9.77", "Si 3.84 2.22 9.77", "Si 1.92 5.55 9.77", "Si 0.00 8.88 9.77", "Si 3.84 8.88 9.77", "Si -3.84 8.88 9.77", "Si 0.00 2.22 9.77", "Si -1.92 5.55 9.77"]}, "run_times": ["r²SCAN+rVV10 relaxation of the starting surface in our DFT code, with other functionals' single points (72 atoms): 305 s on 16 vCPUs (AMD EPYC).", "r²SCAN+rVV10 relaxations of a gas in our DFT code, with other functionals' single points, 7 runs (2 to 5 atoms): 29 to 1,851 s each on 8 vCPUs (AMD EPYC).", "relaxations with the treatment undone, on the learned potential PET-MAD-S (1.6): 100 s on 16 vCPUs (AMD EPYC).", "r²SCAN+rVV10 relaxations of the surfaces that products leave behind, in our DFT code, with other functionals' single points, 2 runs (67 to 70 atoms): 1,516 to 7,815 s each on 16 vCPUs (AMD EPYC).", "HSE06 single points in our DFT code, from r²SCAN+rVV10's states, 2 runs (69 to 70 atoms): 48 to 107 s each on one H200.", "a look for atoms to remove, on the learned potential PET-MAD-S (1.6), 2 runs: 21 to 24 s each on 16 vCPUs (Intel Xeon).", "basin hopping on the learned potentials PET-MAD-XS and PET-MAD-S (1.6), 2 runs (72 atoms): 1,602 to 1,839 s each on 16 vCPUs (AMD EPYC, Intel Xeon).", "r²SCAN+rVV10 relaxations of a coverage's candidates in our DFT code, with other functionals' single points (72 atoms): 1,295 s on 16 vCPUs (AMD EPYC).", "relaxations with a learned potential, and not DFT, 3 runs (72 atoms): 1 s each on one shared H100."]}